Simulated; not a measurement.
{"formula": "Sb2S3", "space_group": "Pnma", "property": "sound speeds, the Debye temperature, and rough estimates of the thermal conductivity", "method": {"name": "Christoffel's equation for sound, starting from the crystal as relaxed in LDA", "program": "dft", "run_in": "LDA", "by_quantity": ["Debye temperature, longitudinal speed of sound, transverse speed of sound: LDA, from the elastic constants"], "in_general": "The elastic constants, from strained cells in the ground state's own method, give the speeds and the Debye temperature. Cahill's model gives the conductivity of a glass, and Slack's formula a rough one for the crystal, with no scattering calculated and the anharmonicity guessed from Poisson's ratio. In our test on 51 measured crystals, with r²SCAN's elastic constants, Slack's was typically off by a factor of 2.6, either way. The ground state's own program gives the stresses. Our own scripts fit the elastic constants to them, and apply the published formulas.", "caveats": ["LDA has no long-range dispersion forces, so any speed that rests on contacts between neutral layers, chains or molecules is unsure."]}, "notes": ["LDA has no long-range dispersion forces, so any speed that rests on contacts between neutral layers, chains or molecules is unsure."], "structure": {"cell": {"a": 11.032, "b": 3.811, "c": 10.801}, "sites": [["Sb", "4c", 0.0207, 0.25, 0.1742], ["Sb", "4c", 0.344, 0.25, 0.9671], ["S", "4c", 0.0499, 0.25, 0.6271], ["S", "4c", 0.2123, 0.25, 0.3069], ["S", "4c", 0.3743, 0.25, 0.5583]], "relaxed_in": "LDA", "starting_structure": "a measured one from the Crystallography Open Database"}, "values": {"longitudinal_sound_speed_of_a_polycrystal_in_km/s": 3.63, "shear_sound_speed_of_a_polycrystal_in_km/s": 2.05, "Debye_mean_of_the_sound_speeds_in_km/s": 2.22, "highest_sound_speed_in_any_direction_in_km/s": 4.57, "lowest_sound_speed_in_any_direction_in_km/s": 1.52, "acoustic_impedance_of_a_polycrystal_in_MRayl": 18.1, "Debye_temperature_from_the_elastic_constants_in_K": 233, "least_lattice_thermal_conductivity_at_300_K_by_Cahill's_model_in_W/(m_K)": 0.51, "lattice_thermal_conductivity_at_300_K_by_Slack's_formula_in_W/(m_K)": 1.4}, "notes_on_the_results": {"notes": ["Sound, from the elastic constants by the DFT code's LDA: in a polycrystal 3.63 km/s lengthwise and 2.05 in shear, from a bulk modulus of 37.9 GPa, a shear modulus of 20.8 GPa and a density of 4.97 g/cm³. Its acoustic impedance is 18.1 MRayl.", "The three waves' speeds in km/s are 3.02, 1.94 and 1.52 along a; 4.57, 2.67 and 1.52 along b; 3.70, 2.67 and 1.94 along c. Over all directions they range from 1.52 to 4.57.", "Debye temperature: 233 K, from a mean speed of 2.22 km/s, which is over the single crystal's directions and weights the slowest waves most.", "Cahill's model gives 0.51 W/(m K) at 300 K for the conductivity that its lattice would have as a glass, which is roughly the least that it could have.", "Slack's formula gives 1.4 W/(m K) at 300 K, for 20 atoms in the primitive cell and a Grüneisen parameter of 1.59, which is only guessed from Poisson's ratio, 0.27. No scattering of phonons was calculated."]}, "run_times": {"this_calculation": ["LDA relaxation in a fixed cell for the elastic constants, 7 runs (20 atoms, 40 k-points): from 15 s (3 steps) to 3.2 min (7 steps) on 16 vCPUs (Intel Xeon), summing to 8.4 min."]}}